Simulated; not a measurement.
{"formula": "Bi3AsS6", "space_group": "P2_1/m", "property": "refractive index and optical absorption", "method": {"name": "r²SCAN+rVV10 by independent particles, moved to HSE06's gap, without excitons, local fields, phonons or spin–orbit coupling", "program": "dft", "known_error": "In our tests on 54 crystals with direct gaps over 1.2 eV, it missed the refractive index measured below the gap by 3% on average, while Abbe numbers were about a quarter too high, and absorption near the edge was often only half the measured."}, "notes": ["Local fields would lower the index and the absorption most for light polarised perpendicular to its layers. In our tests on four layered semiconductors, that index less the one within the layers was 0.2 to 0.6 too high, so a large birefringence may be half the real one, and a small one many times too small or of the wrong sign. If p, d or f levels of Bi form a band edge, spin–orbit coupling mixes them, which can brighten a weak or forbidden transition, though not one that parity forbids, and can shrink the spread between polarisations.", "The onsets share the error of HSE06's gap. In our tests on 150 semiconductors to which it gave 1 to 4 eV, HSE06 missed the measured gap by 0.3 eV on average, and was up to about 1 eV too narrow in ionic ones.", "Coordinates of k are in the reciprocal axes of the conventional cell.", "The remaining notes are on the crystal's structure and ground state.", "The ground state's two gaps alone don't show whether spin–orbit coupling has inverted the bands.", "Without spin–orbit coupling, the gap in r²SCAN+rVV10 of a compound of Pb, Bi or Po can be far wider than the real one, as it is in PbTe and Bi₂Te₃."], "caution": "Some of these results are doubtful; see the notes after them.", "values": {"refractive_index_at_long_wavelengths": 3.39, "electronic_permittivity": 11.5, "refractive_index_at_589_nm": 3.98, "refractive_index_at_589_nm_by_polarisation": {"at 4° from c": 3.59, "nearly perpendicular to the bc plane": 3.97, "along b": 4.36}, "birefringence_at_long_wavelengths": 0.424, "birefringence_at_589_nm": 0.765, "abbe_number": null, "onset_of_direct_absorption_at_1_per_μm_eV": 1.36, "onset_above_band_gap_eV": 0.31, "onset_of_direct_absorption_at_10_per_μm_eV": 1.99, "direct_absorption_at_589_nm_per_μm": 8.8, "efficiency_of_an_ideal_solar_cell_0.5_μm_thick_by_direct_absorption_percent": 24.6}, "structure": {"cell": {"a": 11.838, "b": 3.875, "c": 11.789, "beta": 108.04}, "sites": [["Bi", "2e", 0.0411, 0.25, 0.3344], ["Bi", "2e", 0.4315, 0.25, 0.8499], ["Bi", "2e", 0.6553, 0.25, 0.5718], ["As", "2e", 0.8092, 0.25, 0.0406], ["S", "2e", 0.0577, 0.25, 0.8986], ["S", "2e", 0.2282, 0.25, 0.2622], ["S", "2e", 0.3945, 0.25, 0.0667], ["S", "2e", 0.4352, 0.25, 0.6079], ["S", "2e", 0.7528, 0.25, 0.2061], ["S", "2e", 0.8723, 0.25, 0.5096]], "relaxed_in": "r²SCAN+rVV10", "starting_structure": "a calculated one from the Alexandria database"}, "ground_state": {"method": "r²SCAN+rVV10", "program": "dft", "energy_above_hull_meV_per_atom": 71, "magnetic_order": "none"}, "notes_on_the_results": {"notes": ["Every transition is moved up by 0.37 eV, which makes the least direct gap 1.18 eV, as in HSE06. The band gap in HSE06 is 1.06 eV, and without phonons nothing is absorbed between the two.", "The transition across r²SCAN+rVV10's least direct gap, at a point near k = (0.18, 0, 0.03), is weak: its Kane energy 2|p|²/m is 0.16 eV, as a mean over polarisations. The first transition at that point whose mean Kane energy is 1 eV or more lies 1.31 eV higher.", "Some polarisation reaches 1 per μm at 1.22 eV, and at 1.51 eV all of them do, a spread of 0.29 eV. The first polarisation lies at 40° from c and the last along b, 90° apart.", "Up to 8 eV, the mean ε₂, smoothed, has a peak of 19 at 3.9 eV.", "Light of 589 nm lies above the direct gap, so the index there is the real part of a complex one, which we haven't tested and which can change fast with the wavelength. The mean index rises by 0.1669 from 656 to 486 nm, for an Abbe number of 17.9, which doesn't count, since the crystal absorbs at or near those wavelengths.", "Sunlight (AM1.5G) offers 45.3 mA/cm² above the band gap of 1.06 eV, of which a film 500 nm thick on a mirror, with no reflection at its front, absorbs 35.2 by direct transitions. With only the radiative loss of a perfect absorber with that gap, a film's efficiency would be 24.6%.", "Spin–orbit coupling, which is left out, narrows the least direct gap by 0.14 eV, and may move the onsets by as much."]}, "run_times": {"this_property": ["HSE06 single point with band energies (20 atoms, 36 k-points, bands at 3 k-points): 27 s on 32 vCPUs (AMD EPYC).", "r²SCAN+rVV10 single point with independent-particle optics, 2 runs (20 atoms, 81 k-points): 23 s (1 k-point for the optics, 31 empty bands) and 4.0 min (93 empty bands) on 16 vCPUs (AMD EPYC).", "Together these used 85 vCPU-minutes."]}}